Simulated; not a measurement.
{"fragment": "Rh(CH3C(O)CHC(CH2)O)", "formula": "RhC5H6O2", "face": "MnP-type RhSi(011)", "about": "Part of a network of reactions for the thermal atomic layer deposition of RhSi on itself. The slab was cut from the crystal at rev-vdW-DF2's lattice (a = 5.570, b = 3.107, c = 6.393 Å), and is 7.0 Å thick, with its lowest 50% of atoms held and Si outermost. In rev-vdW-DF2 it had the lowest surface energy of 38 endings of 9 low-index faces that aren't polar, each in its smallest cell, at chemical potentials midway between those of the film's equilibria with its two neighbouring solids. In rev-vdW-DF2's tests of this slab with Cl, CO and an adatom, a finer k-mesh than the energies' moved an energy of adsorption by up to 0.02 eV (1.2%), and more held layers by 0.05 eV (3.8%), where the percentages are of those energies' mean size. The film is taken to be this form of the crystal, though it may grow in another, or be amorphous.", "method": "Plane-wave PAW DFT. rev-vdW-DF2 made the structures and vibrations, from starts that learned potentials proposed, and r²SCAN+rVV10, optB88-vdW and RPBE are single points on those structures. optB88-vdW is close kin to rev-vdW-DF2, so their agreement shows little, and RPBE has no dispersion, so it binds large fragments too weakly. A star marks what is adsorbed. Each fragment is alone in its cell on a clean face, where a film that grows is crowded and rough. Energies are electronic, with no zero-point energy unless they say so. The slab is Rh48Si48, with its lowest 48 atoms held, in a cell of 1.58 nm² by 25 Å, with a dipole correction. Its k-mesh is 2×2 shifted for structures and 2×2 shifted for energies, which are extrapolated from a Gaussian smearing of 0.2 eV. Each energy had a search for lower electronic states. rev-vdW-DF2's also tested for a magnet, and the other methods have spin only where it found one. Free molecules and solids were relaxed in rev-vdW-DF2 too, in cells and meshes of their own, and each method has one cutoff for them and the slab. Atoms count as bonded within 1.22 times the sum of their covalent radii plus 0.1 Å, and hollows of different stacking aren't told apart. Wavenumbers are with the slab held still, so by the reduced mass the stretch of a bond to one of its atoms is too low, by up to about half where that atom is much the lighter.", "search": "The learned potential PET-MAD relaxed 112 starts, which were made by docking it at random sites. It then tried 96 changes to the lowest. Another learned potential relaxed 144 more starts. DFT relaxed 5 of the proposed structures.", "known_errors": ["Against 9 binding energies of H, O and small molecules on Ru, Rh and Ir, derived from measurements, the mean absolute error was 0.33 eV (29% of the mean size) in rev-vdW-DF2, 0.49 (43%) in r²SCAN+rVV10, 0.33 (29%) in optB88-vdW and 0.29 (25%) in RPBE. In rev-vdW-DF2, all of them were too strong. RPBE's error is mostly that of NH₃ and two alkanes, which it binds too weakly or not at all. In rev-vdW-DF2, 7 differences between them of over 0.2 eV (0.61 on average) were 25% off, and 100% had the right sign. So rev-vdW-DF2 missed our pass mark (0.2 eV and 25%, with differences under 50% off and 85% right in sign). Trends between faces are barely tested. No measured case had a halogen, a precursor or a large ligand, or was on Mo or a compound.", "In all 26 whole reactions that were checked against tabulated enthalpies (of metal halides, carbonyls and RuO₄), all four methods put the way from the gaseous precursor to the film too far uphill, by a mean 1.6 to 1.9 eV a molecule (47% to 57% of the mean size). Their spread doesn't show this error, and how it's shared among the steps is unknown.", "A random 75 early fragments were searched again, about three times as hard and from another seed. In rev-vdW-DF2 that found a state over 0.1 eV lower (3% of a mean formation energy) in 6 of them, by at most 0.8 eV. The larger ones among them had had about 50 to 65 starts on PET-MAD, where later ones have 112."], "first_starts_that_became_something_else_on_PET-MAD": {"Rh* + CH3C(O)CHC(CH2)O*": 5, "Rh(cyclo[C(O)CH(C(CH3)(O))CH2])*": 1}, "formation_energy_eV": {"reaction": "Rh(solid) + 5 CH4(g) + 2 H2O(g) → Rh(CH3C(O)CHC(CH2)O)* + 9 H2(g)", "rev-vdW-DF2": 4.44, "r²SCAN+rVV10": 4.94, "optB88-vdW": 4.13, "RPBE": 6.24, "range": "2.11 eV, 43% of their mean size (0.81 eV without RPBE)", "signs": "agree"}, "in_rev-vdW-DF2": {"bonded": "Rh to 4 Rh and 2 Si; C to 1 Si; O to 1 Si", "bonds_to_the_slab_Å": {"Rh1–Si(s)": [2.26, 2.39], "Rh1–Rh(s)": [2.69, 2.78, 2.9, 2.92], "C2–Si(s)": [1.99], "O14–Si(s)": [1.71]}, "own_bonds_Å": {"C2–C5": 1.47, "Rh1–O6": 2.11, "C5–O6": 1.27, "C5–C7": 1.46, "C7–C9": 1.36, "C9–C10": 1.49, "C9–O14": 1.35}, "bader_charge_e": -1.73, "bader_charges_e": {"Rh1": -0.3, "C2": -0.56, "C5": 0.82, "O6": -1.11, "C7": -0.04, "C9": 0.58, "C10": 0.03, "O14": -1.35}, "work_function_eV": {"clean": 4.84, "with_it": 4.48}, "d_band_centre_of_the_bonded_atoms_when_clean_eV": -2.07, "largest_move_of_a_slab_atom_Å": 0.29, "poses_and_their_eV_above_it_on_the_structures_mesh": [["Rh to 4 Rh and 2 Si; C to 1 Si; O to 1 Si", 0.0], ["Rh to 4 Rh and 2 Si; C to 1 Si (×2)", 0.06], ["Rh to 4 Rh and 2 Si; C to 1 Si; O to 1 Si", 0.11], ["Rh to 3 Rh and 2 Si; C to 1 Si; O to 1 Si", 0.13], ["Rh to 4 Rh and 2 Si; O to 1 Si", 0.48]], "structure_Å": "Rh1 0.00 0.00 0.90; C2 -0.19 -3.78 2.05; H3 -1.23 -3.43 1.91; H4 -0.16 -4.67 2.69; C5 0.72 -2.72 2.51; O6 0.50 -1.48 2.32; C7 1.98 -3.17 3.09; H8 1.94 -4.07 3.71; C9 3.20 -2.68 2.78; C10 4.48 -3.21 3.33; H11 5.08 -2.38 3.74; H12 4.31 -3.97 4.11; H13 5.07 -3.66 2.51; O14 3.39 -1.68 1.89; Si(s) 0.10 0.07 -1.48; Rh(s) 0.24 2.40 -0.75; Rh(s) 0.81 -2.13 -0.89; Rh(s) -1.89 -1.18 -0.62; Rh(s) 2.34 0.46 -0.53; Si(s) -1.76 1.27 0.27; Si(s) 0.44 -4.31 0.25; Si(s) 3.02 -1.73 0.22"}, "run_times": ["a search for a fragment's poses with the learned potential PET-MAD (110 atoms): 825 s on 16 vCPUs (AMD EPYC).", "relaxations with a learned potential, and not DFT (110 atoms): 15 s on one shared H100.", "rev-vdW-DF2 relaxation of a slab, 6 runs (96 to 110 atoms): 34 to 810 s each on 16 vCPUs (AMD EPYC, Intel Xeon).", "rev-vdW-DF2 single point on a slab, with a search for lower electronic states, 4 runs (96 to 110 atoms): 30 to 397 s each on 16 vCPUs (AMD EPYC, Intel Xeon).", "r²SCAN+rVV10 single point on a slab, with a search for lower electronic states, 2 runs (96 to 110 atoms): 138 to 181 s each on 16 vCPUs (AMD EPYC).", "optB88-vdW single point on a slab, with a search for lower electronic states, 2 runs (96 to 110 atoms): 26 to 41 s each on 16 vCPUs (AMD EPYC).", "RPBE single point on a slab, with a search for lower electronic states, 2 runs (96 to 110 atoms): 19 to 29 s each on 16 vCPUs (AMD EPYC).", "rev-vdW-DF2 force constants of an adsorbate by finite differences in the DFT code, 3 runs (110 atoms): 521 to 839 s each on 16 vCPUs (AMD EPYC, Intel Xeon)."]}